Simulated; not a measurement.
{"material": "amorphous SiO₂/largely crystalline HfO₂ with an oxide layer of 75% Gd and 25% Sr", "family": "dipole layers between amorphous silica and largely crystalline hafnia", "design": {"dopant": "Sr", "codopant": "Gd", "share": 75}, "added_cations_1e14_per_cm2": {"Gd": 5.44, "Sr": 1.81}, "method": "Learned potentials made this structure. NEP89 quenched the two films, and PET-MAD relaxed them, and then, with every mass set to 25 u, melted the middle of the stack at 5000 K, held it at 3200 K for 4.5 ps, cooled it to 1400 K in 9 ps and then to 100 K, and relaxed it. r²SCAN in VASP at 420 eV (PAW, Γ point, dipole correction) then relaxed it for up to 12 steps, towards 0.12 eV/Å. Atoms tagged 0 stayed where the potentials put them, and those tagged 2 moved as one body. A threshold shift is the vacuum step of a blank, which is the same stack with a layer of HfO₂, less this stack's. The learned potential is poor for open 4f shells, so it melted Y in place of Gd, and only the DFT relaxation tells the two apart. There Gd is trivalent, with its 4f electrons held in the core, so their levels are left out of the gap. Our DFT code has no PAW file of Eu, Gd or Yb with 4f in the core, so VASP calculated these cells. The undoped ones are our DFT code's.", "check_against_measurements": "This method missed its check: for six elements, differences between mean shifts were 0.32 V off, where 0.25 was allowed and predicting no change gives 0.44. That supports a large change's direction, and not its size. The other quantities are unchecked. Measured with Gd alone, in other stacks: about −0.35 V from a cap of unknown dose, though +0.11 V without the gate's silicon overlayer (Caraveo-Frescas et al., Applied Physics Letters, 2012). Measured with Sr alone, in other stacks: the most negative of five caps of unknown dose (Kirsch et al., Applied Physics Letters, 2008), whose shifts were 0.25 to 0.6 V in size (Sivasubramani et al., VLSI Symposium 2007).", "limits": "There is no silicon channel, gate metal or fixed charge, and the layer was put at the interface by hand. The potentials have no explicit long-range electrostatics. PET-MAD's energies favour large dipoles more than r²SCAN's do, so it probably exaggerates differences between layers. The slab's free faces can set its gap. The melt's height is fixed by an assumed volume for each oxide, which the added thickness mostly repeats.", "note": "This is one small glass. Its step scatters from glass to glass by 0.6 to 1.2 V, depending on the layer, so only the mean of many is a prediction. A state's shares are of its weight inside VASP's PAW spheres, and another division would give other shares.", "zero_of_the_shifts": "The blank only adds HfO₂ to HfO₂, which should shift nothing, yet its vacuum step lies 0.26 ± 0.05 V from that of the stack with no layer, for an unknown cause. So the zero of these shifts is unsure by about that much, and those from the blank were mostly more negative than the measured ones.", "threshold_shift_of_all_cells_V": {"mean": -0.618, "standard_error": 0.074, "cells": 128, "mean_from_the_stack_with_no_layer": -0.353}, "r2SCAN": {"vacuum_step_hafnia_less_silica_eV": -1.482, "slab_gap_eV": 3.523, "highest_filled_state_shares": {"Si": 0.0, "O": 0.91, "Hf": 0.03, "Gd": 0.06, "Sr": 0.0}, "lowest_empty_state_shares": {"Si": 0.0, "O": 0.22, "Hf": 0.78, "Gd": 0.0, "Sr": 0.0}, "threshold_shift_V": -0.301, "largest_force_left_eV_per_angstrom": 0.317, "dopants": {"Gd": {"effective_coordination_number": 5.02, "oxygen_bond_angstrom": 2.29, "share_of_its_oxygens_on_Si": 0.41, "share_of_its_oxygens_on_Hf": 0.64}, "Sr": {"effective_coordination_number": 5.9, "oxygen_bond_angstrom": 2.5, "share_of_its_oxygens_on_Si": 0.46, "share_of_its_oxygens_on_Hf": 0.69}}, "Si_O_Si_bridges": 42, "oxygens_on_one_Si": 12, "O_O_bonds": 0}, "structure_from_the_learned_potentials": {"cell_angstrom": [10.5, 10.5, 29.0], "elements": "Si Si Si O O Si O Si O O O O O Si O Si O Si O O O Si O O Si O O O O O Si Si Si O Si Si O Si O O O O Si O Si O O O O O Si Si O O O Si Si O O O Si O O Si O O O O O O O O O O Hf O Hf Hf Hf O O Hf O O O O O O Hf Hf O Hf Hf O O Hf Hf O O Hf Hf Hf O O O Hf O Hf O Hf Hf O O O O O Hf O O Hf O O O O O O O O O O Hf O O O O O Hf O O Hf O O O Hf O Gd O Gd O O O O Sr Sr Gd Gd O Gd Gd O O O O", "tags": "0111111110000101010111011111001000110011111001111100000000010000100101112111222211211221122121221212212121112212111211221111212112112221212222211111111111111111111", "positions_angstrom": [[6.223, 4.49, 6.536], [6.172, 4.156, 9.668], [8.476, 2.798, 10.688], [4.519, 9.713, 15.591], [7.184, 7.132, 10.866], [1.435, 4.995, 10.935], [0.828, 5.056, 9.424], [10.282, 6.306, 13.342], [3.712, 7.26, 12.933], [4.187, 0.811, 5.885], [7.568, 8.087, 5.987], [6.368, 3.982, 8.064], [7.666, 4.291, 5.788], [3.349, 7.435, 11.412], [9.73, 7.758, 7.468], [4.931, 1.668, 11.528], [4.166, 2.169, 8.08], [7.058, 10.106, 12.371], [9.373, 4.705, 7.722], [8.44, 2.641, 12.27], [3.528, 1.987, 12.278], [1.951, 1.861, 11.606], [4.89, 8.663, 6.34], [1.096, 1.414, 12.891], [7.28, 7.089, 12.481], [5.457, 5.581, 9.747], [6.731, 8.614, 13.007], [6.974, 9.866, 10.786], [3.679, 10.112, 8.179], [10.27, 10.38, 7.196], [7.422, 0.052, 9.381], [9.988, 9.17, 8.21], [6.169, 7.696, 6.796], [6.127, 0.39, 8.361], [5.933, 7.149, 9.83], [2.919, 9.852, 15.968], [9.416, 6.224, 5.439], [9.2, 7.764, 5.933], [9.895, 3.088, 10.021], [1.832, 3.428, 11.194], [2.376, 8.696, 11.088], [10.465, 9.58, 11.295], [1.276, 9.639, 10.383], [8.571, 9.499, 8.887], [10.389, 3.931, 8.735], [4.628, 7.836, 10.448], [7.914, 1.53, 9.834], [7.633, 4.142, 10.318], [2.691, 5.998, 10.913], [8.405, 0.104, 13.13], [9.216, 4.729, 6.092], [3.746, 9.859, 6.559], [6.428, 7.874, 8.42], [5.076, 3.48, 5.93], [2.205, 9.547, 6.018], [0.645, 10.102, 5.863], [0.906, 2.618, 6.193], [0.977, 9.071, 8.83], [0.717, 1.18, 5.391], [5.404, 3.075, 10.776], [3.995, 2.358, 6.459], [5.842, 6.102, 6.498], [2.51, 2.918, 6.067], [4.596, 0.791, 8.842], [4.53, 0.626, 10.409], [0.59, 2.769, 7.813], [10.373, 3.712, 5.516], [1.821, 0.742, 10.428], [10.183, 8.895, 5.167], [8.834, 6.915, 12.895], [5.996, 0.939, 12.557], [6.366, 5.97, 13.189], [9.655, 4.907, 22.01], [6.018, 0.361, 18.106], [9.78, 5.596, 18.925], [2.324, 8.692, 16.902], [0.906, 0.772, 22.303], [6.155, 8.681, 23.4], [2.651, 3.434, 23.403], [6.155, 10.155, 22.011], [1.164, 5.784, 20.169], [9.72, 1.876, 19.017], [6.154, 2.182, 21.818], [0.081, 2.324, 17.362], [4.066, 8.73, 19.654], [4.403, 2.138, 23.775], [0.904, 2.143, 23.776], [4.667, 0.877, 20.173], [5.813, 2.227, 19.127], [9.654, 3.436, 23.403], [2.656, 10.157, 22.017], [9.668, 8.906, 19.845], [6.151, 3.433, 23.402], [3.233, 6.189, 17.903], [0.904, 7.391, 23.776], [9.658, 8.685, 23.404], [5.898, 9.627, 19.722], [2.655, 2.185, 21.817], [8.002, 5.889, 20.141], [4.404, 0.771, 22.302], [4.402, 6.019, 22.296], [8.291, 1.998, 14.156], [6.158, 7.431, 21.813], [4.316, 6.051, 20.279], [7.9, 2.138, 23.774], [3.767, 4.455, 17.202], [7.198, 0.753, 15.525], [1.806, 3.511, 20.251], [7.905, 7.388, 23.769], [0.904, 6.024, 22.3], [6.155, 6.347, 19.517], [0.9, 4.585, 23.829], [7.728, 2.226, 19.304], [0.568, 5.744, 17.387], [5.189, 2.708, 17.31], [4.403, 4.579, 23.824], [0.057, 4.022, 16.27], [1.165, 8.597, 19.775], [9.66, 2.187, 21.819], [2.655, 8.683, 23.402], [3.038, 0.828, 16.701], [3.226, 3.397, 18.989], [4.378, 2.268, 14.735], [7.836, 9.779, 20.318], [7.903, 4.58, 23.825], [10.436, 3.757, 19.56], [9.657, 10.157, 22.016], [6.485, 8.045, 18.612], [5.88, 4.943, 18.198], [6.154, 4.904, 22.01], [2.714, 7.24, 19.556], [8.849, 4.546, 17.427], [4.406, 7.386, 23.769], [2.653, 7.434, 21.816], [9.665, 7.437, 21.817], [2.135, 3.82, 16.067], [7.903, 6.019, 22.298], [0.989, 1.518, 20.166], [2.651, 4.907, 22.014], [7.904, 0.769, 22.303], [4.406, 9.828, 23.827], [7.903, 9.829, 23.828], [0.907, 9.833, 23.833], [5.311, 1.099, 16.058], [0.388, 5.426, 12.118], [5.262, 4.122, 13.697], [9.778, 10.4, 18.591], [2.165, 1.912, 14.813], [9.704, 9.043, 15.588], [4.843, 5.098, 15.558], [0.698, 7.581, 13.764], [7.183, 7.241, 16.006], [5.028, 7.525, 14.757], [2.466, 0.044, 18.975], [0.066, 9.715, 13.424], [0.603, 7.519, 16.045], [1.943, 10.145, 14.709], [7.977, 9.027, 16.792], [7.076, 5.151, 16.278], [9.331, 7.618, 18.383], [10.016, 2.591, 14.85], [7.067, 3.507, 14.676], [10.182, 5.502, 14.777]]}, "structure_after_r2SCAN": {"cell_angstrom": [10.5, 10.5, 29.0], "elements": "Si Si Si O O Si O Si O O O O O Si O Si O Si O O O Si O O Si O O O O O Si Si Si O Si Si O Si O O O O Si O Si O O O O O Si Si O O O Si Si O O O Si O O Si O O O O O O O O O O Hf O Hf Hf Hf O O Hf O O O O O O Hf Hf O Hf Hf O O Hf Hf O O Hf Hf Hf O O O Hf O Hf O Hf Hf O O O O O Hf O O Hf O O O O O O O O O O Hf O O O O O Hf O O Hf O O O Hf O Gd O Gd O O O O Sr Sr Gd Gd O Gd Gd O O O O", "tags": "0111111110000101010111011111001000110011111001111100000000010000100101112111222211211221122121221212212121112212111211221111212112112221212222211111111111111111111", "positions_angstrom": [[6.223, 4.49, 6.536], [6.144, 4.231, 9.648], [8.45, 2.878, 10.57], [4.502, 10.554, 15.478], [7.072, 7.336, 10.924], [1.345, 5.228, 10.875], [0.758, 5.144, 9.369], [10.245, 6.796, 13.245], [3.94, 7.089, 12.682], [4.187, 0.811, 5.885], [7.568, 8.087, 5.987], [6.368, 3.982, 8.064], [7.666, 4.291, 5.788], [3.344, 7.555, 11.268], [9.73, 7.758, 7.468], [4.801, 1.843, 11.534], [4.166, 2.169, 8.08], [7.014, 10.479, 12.386], [9.373, 4.705, 7.722], [8.278, 2.742, 12.13], [3.332, 2.015, 12.167], [1.813, 2.049, 11.47], [4.89, 8.663, 6.34], [0.838, 1.717, 12.7], [7.342, 7.536, 12.501], [5.452, 5.67, 9.798], [6.629, 8.982, 12.957], [7.066, 10.183, 10.815], [3.679, 10.112, 8.179], [10.27, 10.38, 7.196], [7.474, 0.148, 9.323], [9.988, 9.17, 8.21], [6.169, 7.696, 6.796], [6.127, 0.39, 8.361], [5.9, 7.246, 9.823], [2.931, 10.687, 15.906], [9.416, 6.224, 5.439], [9.2, 7.764, 5.933], [9.946, 3.147, 10.071], [1.804, 3.689, 11.236], [2.378, 8.861, 11.16], [10.431, 9.741, 11.184], [1.274, 9.761, 10.335], [8.571, 9.499, 8.887], [10.389, 3.931, 8.735], [4.56, 7.999, 10.27], [7.99, 1.668, 9.584], [7.635, 4.242, 10.221], [2.606, 6.209, 10.726], [8.315, 0.459, 13.191], [9.216, 4.729, 6.092], [3.746, 9.859, 6.559], [6.428, 7.874, 8.42], [5.076, 3.48, 5.93], [2.205, 9.547, 6.018], [0.645, 10.102, 5.863], [0.906, 2.618, 6.193], [0.977, 9.071, 8.83], [0.717, 1.18, 5.391], [5.323, 3.233, 10.773], [3.995, 2.358, 6.459], [5.842, 6.102, 6.498], [2.51, 2.918, 6.067], [4.596, 0.791, 8.842], [4.552, 0.743, 10.41], [0.59, 2.769, 7.813], [10.373, 3.712, 5.516], [1.766, 0.887, 10.31], [10.183, 8.895, 5.167], [8.942, 7.631, 12.685], [5.85, 1.169, 12.602], [6.673, 6.392, 13.409], [9.397, 6.124, 21.615], [5.81, 1.456, 17.816], [9.474, 6.532, 18.6], [2.327, 9.688, 17.04], [0.648, 1.989, 21.908], [5.897, 9.897, 23.004], [2.393, 4.65, 23.007], [5.897, 11.371, 21.615], [0.933, 6.911, 19.772], [9.507, 2.905, 18.813], [5.896, 3.398, 21.422], [0.087, 3.187, 17.233], [3.85, 9.873, 19.38], [4.145, 3.354, 23.38], [0.646, 3.359, 23.38], [4.422, 2.023, 19.823], [5.612, 3.286, 18.796], [9.396, 4.652, 23.007], [2.398, 11.374, 21.621], [9.452, 9.91, 19.521], [5.893, 4.649, 23.006], [2.943, 7.174, 17.426], [0.647, 8.607, 23.38], [9.4, 9.902, 23.009], [5.686, 10.686, 19.38], [2.397, 3.401, 21.421], [7.724, 6.993, 19.756], [4.146, 1.987, 21.906], [4.144, 7.235, 21.9], [8.149, 2.49, 14.073], [5.9, 8.647, 21.418], [4.048, 7.214, 19.872], [7.642, 3.354, 23.378], [3.533, 5.384, 16.843], [7.099, 1.325, 15.414], [1.59, 4.719, 19.902], [7.647, 8.604, 23.374], [0.646, 7.24, 21.904], [5.88, 7.361, 19.078], [0.642, 5.801, 23.433], [7.5, 3.117, 19.21], [0.295, 6.51, 17.089], [4.99, 3.683, 16.929], [4.145, 5.795, 23.428], [-0.112, 4.765, 16.065], [0.958, 9.716, 19.43], [9.402, 3.403, 21.423], [2.397, 9.899, 23.007], [2.982, 1.754, 16.41], [2.974, 4.433, 18.638], [4.097, 3.108, 14.354], [7.577, 10.56, 19.995], [7.645, 5.796, 23.429], [10.206, 4.813, 19.315], [9.399, 11.374, 21.62], [6.15, 9.084, 18.213], [5.634, 5.838, 17.902], [5.896, 6.121, 21.615], [2.509, 8.447, 19.089], [8.614, 5.266, 17.22], [4.148, 8.602, 23.373], [2.395, 8.651, 21.42], [9.407, 8.653, 21.421], [1.936, 4.667, 15.717], [7.645, 7.236, 21.902], [0.738, 2.609, 19.896], [2.393, 6.123, 21.618], [7.646, 1.985, 21.907], [4.149, 11.044, 23.432], [7.645, 11.046, 23.432], [0.649, 11.049, 23.437], [5.228, 2.096, 15.711], [0.379, 5.837, 12.056], [4.919, 4.97, 13.338], [9.473, 11.464, 18.353], [1.901, 2.598, 14.563], [9.627, 9.644, 15.38], [4.668, 5.919, 15.263], [0.772, 7.935, 13.798], [6.95, 7.985, 15.795], [4.848, 8.3, 14.586], [2.256, 1.251, 18.72], [-0.031, 10.137, 13.309], [0.696, 8.372, 16.046], [1.883, 10.671, 14.662], [7.788, 9.836, 16.488], [6.964, 5.851, 15.806], [9.232, 8.568, 18.078], [9.864, 3.192, 14.723], [6.686, 3.801, 14.512], [9.715, 5.954, 14.519]]}, "run_times": ["melt and quench of 2 cells with the learned potential PET-MAD, 64 runs (163 atoms): 2,127 to 6,183 s each on 4 vCPUs (AMD EPYC, Intel Xeon).", "r²SCAN relaxation in VASP, 128 runs (163 atoms): 764 to 6,133 s each on 16 vCPUs (AMD EPYC, Intel Xeon).", "HSE06 single point in VASP, 4 runs (163 atoms): 1,410 to 1,821 s each on 16 vCPUs (AMD EPYC, Intel Xeon)."]}